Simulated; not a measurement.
{"series": "Core levels of the products of the adsorption of the compounds MH3 on bare C54-TiSi₂(001)", "what_changes": "the central atom M", "about": "These values are gathered from the members' own records, and the series may have further members that aren't given here. A pair of members is compared in the methods that have both. The methods disagree on it if two put it in opposite orders, each by more than any stated margin, and it's otherwise too close to tell if one is within that margin. Signs are counted likewise. A percentage is null where the mean size is within the margin. Agreement between methods doesn't show that they're right.", "quantities": [{"quantity": "shift of the named atom's line from the free molecule's, in eV", "methods_and_checks": ["Plane-wave PAW DFT in VASP 6.6.1, as the difference of total energies with and without a core hole, corrected on a surface for the hole's periodic images. Each functional takes the same structure, which r²SCAN+rVV10 in our DFT code relaxed, mostly from a learned potential's proposal. Each element's binding energies are tied to one measured line, so the functionals' agreement on their size shows little, and it's their changes between members that test them. The runs have a frozen core, and on our test molecules r²SCAN's 2p shifts of Al, Si, P and S were on average 6 to 7% larger than all-electron PySCF's, by up to 0.6 eV, and some metals' were off by as large a share or more. A small shift whose initial- and final-state parts nearly cancel can be off by a larger one. A member with unlike atoms of an element gives the sort that its note names. Unless the quantity names an element, that atom can be of another element from one member to the next, as the one that binds comes first. Outside metals each face has its own zero, its vacuum level, so a change of binding energy between faces includes that of their potentials, and spectra wouldn't show it as it stands. Members can differ in their site and coverage, and their own records have the known errors."], "members": [{"member": "PH3", "note": "2p3/2 of P in PH2, bonded to 2 H, and to Si and Ti of the surface; counted from free PH3's P bonded to 3 H; its sort is unchecked against measurements", "r²SCAN": -3.47, "RPBE": -3.57, "PBEsol": -3.36}, {"member": "AsH3", "note": "3d5/2 of As in AsH2, bonded to 2 H, and to Si and Ti of the surface; counted from free AsH3's As bonded to 3 H; its sort is unchecked against measurements", "r²SCAN": -3.36, "RPBE": -3.44, "PBEsol": -3.25}], "agreement": {"margin": 0.1, "all methods": {"on_each_member's_sign": {"agree": 2, "disagree": 0}, "on_each_pair's_order": {"agree": 1, "disagree": 0}}, "RPBE against r²SCAN": {"on_each_member's_sign": {"agree": 2, "disagree": 0}, "on_each_pair's_order": {"agree": 1, "disagree": 0}, "mean_difference": -0.09, "mean_absolute_difference_as_percent_of_the_mean_size": 2.6, "mean_absolute_difference_in_changes_between_members_as_percent_of_their_mean_size": 18.2}, "PBEsol against r²SCAN": {"on_each_member's_sign": {"agree": 2, "disagree": 0}, "on_each_pair's_order": {"agree": 1, "disagree": 0}, "mean_difference": 0.11, "mean_absolute_difference_as_percent_of_the_mean_size": 3.2, "mean_absolute_difference_in_changes_between_members_as_percent_of_their_mean_size": 0.0}}}, {"quantity": "shift from the substrate's own line, of a surface atom that the species has changed, in eV", "methods_and_checks": ["Plane-wave PAW DFT in VASP 6.6.1, as the difference of total energies with and without a core hole, corrected on a surface for the hole's periodic images. Each functional takes the same structure, which r²SCAN+rVV10 in our DFT code relaxed, mostly from a learned potential's proposal. Each element's binding energies are tied to one measured line, so the functionals' agreement on their size shows little, and it's their changes between members that test them. The runs have a frozen core, and on our test molecules r²SCAN's 2p shifts of Al, Si, P and S were on average 6 to 7% larger than all-electron PySCF's, by up to 0.6 eV, and some metals' were off by as large a share or more. A small shift whose initial- and final-state parts nearly cancel can be off by a larger one. A member with unlike atoms of an element gives the sort that its note names. Unless the quantity names an element, that atom can be of another element from one member to the next, as the one that binds comes first. Outside metals each face has its own zero, its vacuum level, so a change of binding energy between faces includes that of their potentials, and spectra wouldn't show it as it stands. Members can differ in their site and coverage, and their own records have the known errors."], "members": [{"member": "PH3", "note": "2p3/2 of surface Ti bonded to H and 8 Si, and to P of the species; its sort is unchecked against measurements", "r²SCAN": 0.5, "RPBE": 0.46, "PBEsol": 0.45}, {"member": "AsH3", "note": "2p3/2 of surface Ti bonded to H and 8 Si, and to As of the species; its sort is unchecked against measurements", "r²SCAN": 0.58, "RPBE": 0.53, "PBEsol": 0.53}], "agreement": {"margin": 0.1, "all methods": {"on_each_member's_sign": {"agree": 2, "disagree": 0}, "on_each_pair's_order": {"agree": 0, "disagree": 0, "too_close_to_tell": 1}}, "RPBE against r²SCAN": {"on_each_member's_sign": {"agree": 2, "disagree": 0}, "on_each_pair's_order": {"agree": 0, "disagree": 0, "too_close_to_tell": 1}, "mean_difference": -0.045, "mean_absolute_difference_as_percent_of_the_mean_size": 8.3, "mean_absolute_difference_in_changes_between_members_as_percent_of_their_mean_size": null}, "PBEsol against r²SCAN": {"on_each_member's_sign": {"agree": 2, "disagree": 0}, "on_each_pair's_order": {"agree": 0, "disagree": 0, "too_close_to_tell": 1}, "mean_difference": -0.05, "mean_absolute_difference_as_percent_of_the_mean_size": 9.3, "mean_absolute_difference_in_changes_between_members_as_percent_of_their_mean_size": null}}}]}